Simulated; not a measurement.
{"series": "Ions by the loss of X from MoCp2X2, in the gas", "what_changes": "the ligand X", "about": "These values are gathered from the members' own records, and the series may have further members that aren't given here. A pair of members is compared in the methods that have both. The methods disagree on it if two put it in opposite orders, each by more than any stated margin, and it's otherwise too close to tell if one is within that margin. Signs are counted likewise. A percentage is null where the mean size is within the margin. Agreement between methods doesn't show that they're right.", "quantities": [{"quantity": "the threshold at 0 K of dissociative attachment, with the electron on what is lost, in eV", "methods_and_checks": ["A threshold is the least energy that an electron has to bring for the parts at rest, with no barrier or resonance calculated, and a negative one means that the step gives out energy. Single points in PySCF, in a triple-zeta basis with diffuse functions (quadruple zeta for CCSD(T)), on ωB97X-D3(BJ) structures, with a shared spin–orbit shift and, unless the value is vertical, zero-point energy. A member may never have been made. Each ion has the lowest form that any start reached. Other isomers weren't searched for, and may lie lower. Thresholds of attachment aren't checked against measurements."], "members": [{"member": "e⁻ + MoCp2H2 → MoCp2H + H⁻ (X = H)", "ωB97M-V": 2.01, "PBE0-D3(BJ)": 2.12, "r²SCAN-D4": 2.09, "B2GP-PLYP-D3(BJ)": 2.38}, {"member": "e⁻ + MoCp2Me2 → MoCp2Me + CH3⁻ (X = Me)", "ωB97M-V": 1.76, "PBE0-D3(BJ)": 1.86, "r²SCAN-D4": 1.82, "B2GP-PLYP-D3(BJ)": 2.05}, {"member": "e⁻ + MoCp2F2 → MoCp2F + F⁻ (X = F)", "ωB97M-V": 0.55, "PBE0-D3(BJ)": 0.62, "r²SCAN-D4": 0.85, "B2GP-PLYP-D3(BJ)": 0.67}, {"member": "e⁻ + MoCp2Cl2 → MoCp2Cl + Cl⁻ (X = Cl)", "ωB97M-V": -0.76, "PBE0-D3(BJ)": -0.65, "r²SCAN-D4": -0.62, "B2GP-PLYP-D3(BJ)": -0.44}, {"member": "e⁻ + MoCp2Br2 → MoCp2Br + Br⁻ (X = Br)", "ωB97M-V": -0.96, "PBE0-D3(BJ)": -0.88, "r²SCAN-D4": -0.9, "B2GP-PLYP-D3(BJ)": -0.61}, {"member": "e⁻ + MoCp2(NH2)2 → MoCp2(NH2) + NH2⁻ (X = NH2, amido)", "ωB97M-V": 1.31, "PBE0-D3(BJ)": 1.45, "r²SCAN-D4": 1.48, "B2GP-PLYP-D3(BJ)": 1.51}, {"member": "e⁻ + MoCp2(OH)2 → MoCp2(OH) + OH⁻ (X = OH, hydroxo)", "ωB97M-V": 1.16, "PBE0-D3(BJ)": 1.3, "r²SCAN-D4": 1.43, "B2GP-PLYP-D3(BJ)": 1.33}, {"member": "e⁻ + MoCp2(OMe)2 → MoCp2(OMe) + OCH3⁻ (X = OMe, methoxo)", "ωB97M-V": 0.8, "PBE0-D3(BJ)": 0.82, "r²SCAN-D4": 0.97, "B2GP-PLYP-D3(BJ)": 1.04}], "agreement": {"margin": 0.05, "all methods": {"on_each_member's_sign": {"agree": 8, "disagree": 0}, "on_each_pair's_order": {"agree": 27, "disagree": 0, "too_close_to_tell": 1}}, "PBE0-D3(BJ) against ωB97M-V": {"on_each_member's_sign": {"agree": 8, "disagree": 0}, "on_each_pair's_order": {"agree": 28, "disagree": 0}, "mean_difference": 0.0963, "mean_absolute_difference_as_percent_of_the_mean_size": 8.3, "mean_absolute_difference_in_changes_between_members_as_percent_of_their_mean_size": 3.6}, "r²SCAN-D4 against ωB97M-V": {"on_each_member's_sign": {"agree": 8, "disagree": 0}, "on_each_pair's_order": {"agree": 27, "disagree": 0, "too_close_to_tell": 1}, "mean_difference": 0.156, "mean_absolute_difference_as_percent_of_the_mean_size": 13.4, "mean_absolute_difference_in_changes_between_members_as_percent_of_their_mean_size": 8.4}, "B2GP-PLYP-D3(BJ) against ωB97M-V": {"on_each_member's_sign": {"agree": 8, "disagree": 0}, "on_each_pair's_order": {"agree": 28, "disagree": 0}, "mean_difference": 0.258, "mean_absolute_difference_as_percent_of_the_mean_size": 22.1, "mean_absolute_difference_in_changes_between_members_as_percent_of_their_mean_size": 8.5}}}, {"quantity": "the threshold at 0 K of dissociative ionisation, in eV", "methods_and_checks": ["A threshold is the least energy that an electron has to bring for the parts at rest, with no barrier or resonance calculated, and a negative one means that the step gives out energy. Single points in PySCF, in a triple-zeta basis with diffuse functions (quadruple zeta for CCSD(T)), on ωB97X-D3(BJ) structures, with a shared spin–orbit shift and, unless the value is vertical, zero-point energy. A member may never have been made. Each ion has the lowest form that any start reached. Other isomers weren't searched for, and may lie lower. The check that follows covers only the members that are marked as within it. On 16 measured thresholds of dissociative ionisation (of halomethanes, three hydrides and three carbonyls), ωB97M-V is off by a mean of 0.25 eV (2.1%), which passes the limit of 3% that was set beforehand, as do its trends."], "members": [{"member": "e⁻ + MoCp2H2 → MoCp2H⁺ + H + 2 e⁻ (X = H)", "ωB97M-V": 8.79, "PBE0-D3(BJ)": 8.69, "r²SCAN-D4": 8.78, "B2GP-PLYP-D3(BJ)": 8.97}, {"member": "e⁻ + MoCp2Me2 → MoCp2Me⁺ + CH3 + 2 e⁻ (X = Me)", "note": "The methods disagree on the spin of MoCp2Me⁺: the singlet is lower in B2GP-PLYP-D3(BJ), by up to 0.06 eV. The relaxed MoCp2Me⁺ is taken as the triplet in every method.", "ωB97M-V": 7.67, "PBE0-D3(BJ)": 7.55, "r²SCAN-D4": 7.46, "B2GP-PLYP-D3(BJ)": 7.87}, {"member": "e⁻ + MoCp2F2 → MoCp2F⁺ + F + 2 e⁻ (X = F)", "ωB97M-V": 9.98, "PBE0-D3(BJ)": 9.93, "r²SCAN-D4": 10.21, "B2GP-PLYP-D3(BJ)": 9.96}, {"member": "e⁻ + MoCp2Cl2 → MoCp2Cl⁺ + Cl + 2 e⁻ (X = Cl)", "note": "The methods disagree on the spin of MoCp2Cl⁺: the triplet is lower in PBE0-D3(BJ) and r²SCAN-D4, by up to 0.03 eV. The relaxed MoCp2Cl⁺ is taken as the singlet in every method.", "ωB97M-V": 9.11, "PBE0-D3(BJ)": 9.12, "r²SCAN-D4": 9.17, "B2GP-PLYP-D3(BJ)": 9.14}, {"member": "e⁻ + MoCp2Br2 → MoCp2Br⁺ + Br + 2 e⁻ (X = Br)", "note": "The methods disagree on the spin of MoCp2Br⁺: the triplet is lower in PBE0-D3(BJ) and r²SCAN-D4, by up to 0.04 eV. The relaxed MoCp2Br⁺ is taken as the singlet in every method.", "ωB97M-V": 8.59, "PBE0-D3(BJ)": 8.65, "r²SCAN-D4": 8.66, "B2GP-PLYP-D3(BJ)": 8.7}, {"member": "e⁻ + MoCp2(NH2)2 → MoCp2(NH2)⁺ + NH2 + 2 e⁻ (X = NH2, amido)", "ωB97M-V": 7.17, "PBE0-D3(BJ)": 7.16, "r²SCAN-D4": 7.19, "B2GP-PLYP-D3(BJ)": 7.15}, {"member": "e⁻ + MoCp2(OH)2 → MoCp2(OH)⁺ + OH + 2 e⁻ (X = OH, hydroxo)", "ωB97M-V": 8.49, "PBE0-D3(BJ)": 8.48, "r²SCAN-D4": 8.65, "B2GP-PLYP-D3(BJ)": 8.52}, {"member": "e⁻ + MoCp2(OMe)2 → MoCp2(OMe)⁺ + OCH3 + 2 e⁻ (X = OMe, methoxo)", "ωB97M-V": 7.78, "PBE0-D3(BJ)": 7.7, "r²SCAN-D4": 7.86, "B2GP-PLYP-D3(BJ)": 7.84}], "agreement": {"margin": 0.05, "all methods": {"on_each_member's_sign": {"agree": 8, "disagree": 0}, "on_each_pair's_order": {"agree": 25, "disagree": 0, "too_close_to_tell": 3}}, "PBE0-D3(BJ) against ωB97M-V": {"on_each_member's_sign": {"agree": 8, "disagree": 0}, "on_each_pair's_order": {"agree": 27, "disagree": 0, "too_close_to_tell": 1}, "mean_difference": -0.0375, "mean_absolute_difference_as_percent_of_the_mean_size": 0.7, "mean_absolute_difference_in_changes_between_members_as_percent_of_their_mean_size": 6.9}, "r²SCAN-D4 against ωB97M-V": {"on_each_member's_sign": {"agree": 8, "disagree": 0}, "on_each_pair's_order": {"agree": 27, "disagree": 0, "too_close_to_tell": 1}, "mean_difference": 0.05, "mean_absolute_difference_as_percent_of_the_mean_size": 1.2, "mean_absolute_difference_in_changes_between_members_as_percent_of_their_mean_size": 13.7}, "B2GP-PLYP-D3(BJ) against ωB97M-V": {"on_each_member's_sign": {"agree": 8, "disagree": 0}, "on_each_pair's_order": {"agree": 27, "disagree": 0, "too_close_to_tell": 1}, "mean_difference": 0.0713, "mean_absolute_difference_as_percent_of_the_mean_size": 1.0, "mean_absolute_difference_in_changes_between_members_as_percent_of_their_mean_size": 9.4}}}, {"quantity": "the threshold at 0 K of dissociative attachment, with the electron on what remains, in eV", "methods_and_checks": ["A threshold is the least energy that an electron has to bring for the parts at rest, with no barrier or resonance calculated, and a negative one means that the step gives out energy. Single points in PySCF, in a triple-zeta basis with diffuse functions (quadruple zeta for CCSD(T)), on ωB97X-D3(BJ) structures, with a shared spin–orbit shift and, unless the value is vertical, zero-point energy. A member may never have been made. Each ion has the lowest form that any start reached. Other isomers weren't searched for, and may lie lower. Thresholds of attachment aren't checked against measurements."], "members": [{"member": "e⁻ + MoCp2H2 → MoCp2H⁻ + H (X = H)", "ωB97M-V": 2.19, "PBE0-D3(BJ)": 2.14, "r²SCAN-D4": 2.16, "B2GP-PLYP-D3(BJ)": 2.07}, {"member": "e⁻ + MoCp2Me2 → MoCp2Me⁻ + CH3 (X = Me)", "ωB97M-V": 1.16, "PBE0-D3(BJ)": 1.12, "r²SCAN-D4": 1.0, "B2GP-PLYP-D3(BJ)": 1.12}, {"member": "e⁻ + MoCp2F2 → MoCp2F⁻ + F (X = F)", "ωB97M-V": 3.14, "PBE0-D3(BJ)": 3.08, "r²SCAN-D4": 3.35, "B2GP-PLYP-D3(BJ)": 3.07}, {"member": "e⁻ + MoCp2Cl2 → MoCp2Cl⁻ + Cl (X = Cl)", "ωB97M-V": 1.79, "PBE0-D3(BJ)": 1.84, "r²SCAN-D4": 1.91, "B2GP-PLYP-D3(BJ)": 1.87}, {"member": "e⁻ + MoCp2Br2 → MoCp2Br⁻ + Br (X = Br)", "ωB97M-V": 1.16, "PBE0-D3(BJ)": 1.27, "r²SCAN-D4": 1.31, "B2GP-PLYP-D3(BJ)": 1.35}, {"member": "e⁻ + MoCp2(NH2)2 → MoCp2(NH2)⁻ + NH2 (X = NH2, amido)", "ωB97M-V": 1.45, "PBE0-D3(BJ)": 1.45, "r²SCAN-D4": 1.46, "B2GP-PLYP-D3(BJ)": 1.44}, {"member": "e⁻ + MoCp2(OH)2 → MoCp2(OH)⁻ + OH (X = OH, hydroxo)", "ωB97M-V": 2.2, "PBE0-D3(BJ)": 2.18, "r²SCAN-D4": 2.34, "B2GP-PLYP-D3(BJ)": 2.2}, {"member": "e⁻ + MoCp2(OMe)2 → MoCp2(OMe)⁻ + OCH3 (X = OMe, methoxo)", "ωB97M-V": 1.48, "PBE0-D3(BJ)": 1.43, "r²SCAN-D4": 1.58, "B2GP-PLYP-D3(BJ)": 1.59}], "agreement": {"margin": 0.05, "all methods": {"on_each_member's_sign": {"agree": 8, "disagree": 0}, "on_each_pair's_order": {"agree": 25, "disagree": 0, "too_close_to_tell": 3}}, "PBE0-D3(BJ) against ωB97M-V": {"on_each_member's_sign": {"agree": 8, "disagree": 0}, "on_each_pair's_order": {"agree": 25, "disagree": 0, "too_close_to_tell": 3}, "mean_difference": -0.0075, "mean_absolute_difference_as_percent_of_the_mean_size": 2.6, "mean_absolute_difference_in_changes_between_members_as_percent_of_their_mean_size": 8.6}, "r²SCAN-D4 against ωB97M-V": {"on_each_member's_sign": {"agree": 8, "disagree": 0}, "on_each_pair's_order": {"agree": 25, "disagree": 0, "too_close_to_tell": 3}, "mean_difference": 0.0675, "mean_absolute_difference_as_percent_of_the_mean_size": 6.3, "mean_absolute_difference_in_changes_between_members_as_percent_of_their_mean_size": 18.1}, "B2GP-PLYP-D3(BJ) against ωB97M-V": {"on_each_member's_sign": {"agree": 8, "disagree": 0}, "on_each_pair's_order": {"agree": 25, "disagree": 0, "too_close_to_tell": 3}, "mean_difference": 0.0175, "mean_absolute_difference_as_percent_of_the_mean_size": 4.3, "mean_absolute_difference_in_changes_between_members_as_percent_of_their_mean_size": 15.9}}}]}